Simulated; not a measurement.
{"fragment": "SiH3", "formula": "SiH3", "covered_by": "acac*, 3 in the cell, or 1.8 a nm²", "abbreviations": {"acac": "acetylacetonate, C5H7O2"}, "face": "Mo(321)", "about": "Part of a network of reactions for the thermal atomic layer deposition of Mo on itself. The slab was cut from the crystal at rev-vdW-DF2's lattice (a = 3.149 Å), and is 8.2 Å thick, with its lowest 45% of atoms held. It has narrow (110) terraces, between close-packed steps. In rev-vdW-DF2's tests of this slab with Cl, CO and an adatom, a finer k-mesh than the energies' moved an energy of adsorption by up to 0.02 eV (0.9%), a wider cell (where the site was the same) by 0.010 eV (0.5%), and more held layers by 0.007 eV (0.4%), where the percentages are of those energies' mean size.", "method": "Plane-wave PAW DFT in our DFT code. rev-vdW-DF2 made the structures and vibrations, from starts that learned potentials proposed, and r²SCAN+rVV10, optB88-vdW and RPBE are single points on those structures. optB88-vdW is close kin to rev-vdW-DF2, so their agreement shows little. RPBE has no dispersion, so it binds large fragments too weakly, to the slab and to each other. A star marks what is adsorbed. Energies are electronic, with no zero-point energy unless they say so. PET-MAD ran with D3 dispersion. The slab is Mo99, with its lowest 45 atoms held, in a cell of 1.67 nm² by 27.5 Å, with a dipole correction. Its k-mesh is 2×2 shifted for structures and 2×2 shifted for energies, which are extrapolated from a Gaussian smearing of 0.2 eV. Each energy had a search for lower electronic states. rev-vdW-DF2's also tested for a magnet, and the other methods have spin only where it found one. In a bond or a structure the slab's atoms are marked (s) and the layer's (l), and z is from the slab's highest atom under the layer alone. Atoms count as bonded within 1.22 times the sum of their covalent radii plus 0.1 Å, and hollows of different stacking aren't told apart. Wavenumbers are with the slab held still, so by the reduced mass the stretch of a bond to one of its atoms is too low, by up to about half where that atom is much the lighter. The layer is held still too, so the stretch of a heavy atom's bond to one of its light atoms can be several times too low. The layer's copies are spectators, and whatever the equation names is added to them. Every structure has that same count, which stay whole on the slab but are arranged anew, and its energy is taken against the layer alone, as its own search arranged it, which needn't be the lowest way. What is added can squeeze the spectators into the rest of a small cell, which can cost more than on a wide face at this coverage. Only a metal atom that is added, bare or in a complex, may bond to spectators, and not if one of its ligands is their like. Any other bond to one counts as another species, and so as another step. Whether such a layer would form, or last at a process's temperature, isn't tested here.", "the_layer_alone_in_rev-vdW-DF2": {"copies_by_their_bonds": {"C to 1 Mo; C to 2 Mo (×2); O to 2 Mo (×2)": 2, "O to 2 Mo (×2)": 1}}, "known_errors": ["Against 9 binding energies of H, O and small molecules on Ru, Rh and Ir, derived from measurements, the mean absolute error was 0.33 eV (29% of the mean size) in rev-vdW-DF2, 0.49 (43%) in r²SCAN+rVV10, 0.33 (29%) in optB88-vdW and 0.29 (25%) in RPBE. In rev-vdW-DF2, all of them were too strong. RPBE's error is mostly that of NH₃ and two alkanes, which it binds too weakly or not at all. In rev-vdW-DF2, 7 differences between them of over 0.2 eV (0.61 on average) were 25% off, and 100% had the right sign. So rev-vdW-DF2 missed our pass mark (0.2 eV and 25%, with differences under 50% off and 85% right in sign). Trends between faces are barely tested. No measured case had a halogen, a precursor or a large ligand, or was on Mo or a compound.", "That check is of clean faces. Among spectators only two values were checked, water's binding among O on Ru and CO's barrier to burning among O on Rh (with 0.44 of a layer, against the measured 0.5), and the mean absolute error was 0.18 eV (20% of the mean size) in rev-vdW-DF2, 0.33 (37%) in r²SCAN+rVV10, 0.18 (21%) in optB88-vdW and 0.27 (30%) in RPBE. These are too few for a pass.", "A lower arrangement may exist. A fragment that is no step's reactant has seldom had such a start.", "Of 161 random states and tops on covered faces, a search twice as long from another seed found one lower by over 0.1 eV for 29 (18%), by 1.12 eV at most, and only a higher one for 25. It found one for 1 of the 2 that had none.", "In 14 random cases with no spin in the narrower cells, VASP's r²SCAN+rVV10 gave the saddles' heights over their two ends within 0.008 eV of this program's on average (1.0% of their mean size), and 0.04 eV at worst."], "search": "The learned potential PET-MAD relaxed 65 starts, and then 32 changes to the lowest. Some were set aside, as it broke up (22 starts); a spectator broke up (2 starts). Another learned potential relaxed the lowest again. DFT relaxed 4 of the proposed structures.", "reaction": "SiH4(g) → SiH3* + 0.5 H2(g)", "its_energy_eV": {"covered": {"rev-vdW-DF2": -2.59, "r²SCAN+rVV10": -2.89, "optB88-vdW": -2.4, "RPBE": -1.98, "range": "0.91 eV, 37% of their mean size (0.49 eV without RPBE)", "signs": "agree"}, "clean": {"rev-vdW-DF2": -2.44, "r²SCAN+rVV10": -2.74, "optB88-vdW": -2.24, "RPBE": -1.89}}, "rise_from_the_clean_face_eV": {"rev-vdW-DF2": -0.15, "r²SCAN+rVV10": -0.15, "optB88-vdW": -0.15, "RPBE": -0.09, "range": "0.06 eV, 44% of their mean size (0.00 eV without RPBE)", "signs": "agree"}, "in_rev-vdW-DF2": {"bonded": "Si to 6 Mo; H to 1 Mo (×2)", "bonded_on_the_clean_face": "Si to 6 Mo; H to 1 Mo (×2)", "bonds_to_the_slab_Å": {"Si1–Mo(s)": [2.52, 2.63, 2.65, 3.03, 3.11, 3.19], "H3–Mo(s)": [1.87], "H4–Mo(s)": [1.87]}, "own_bonds_Å": {"Si1–H2": 1.51, "Si1–H3": 1.72, "Si1–H4": 1.71}, "bader_charge_e": -0.65, "bader_charges_e": {"Si1": 1.1, "H2": -0.64, "H3": -0.56, "H4": -0.55}, "work_function_eV": {"the_layer_alone": 3.55, "with_it": 3.6}, "wavenumbers_cm-1": "168 223 296 403 430 577 664 1030 1072 1384 1421 2037", "to_the_nearest_spectators_Å": ["H2–H(l) 2.42", "H4–O(l) 3.44", "Si1–O(l) 4.45"], "structure_Å": "Si1 0.00 0.00 0.67; H2 -0.71 -0.14 1.99; H3 1.49 -0.51 1.36; H4 0.28 1.67 0.90; Mo(s) -0.53 -0.85 -1.65; Mo(s) 1.89 0.53 -1.64; Mo(s) -2.56 0.84 -0.88; Mo(s) -0.17 2.15 -0.84; Mo(s) -0.37 -3.07 -0.10; Mo(s) 2.03 -1.53 -0.11; H(l) -3.07 0.31 2.21; O(l) -1.03 4.79 1.52; O(l) -1.31 -4.18 1.45"}, "notes": ["Some of the clean face's values are from a cell of another width."], "run_times": ["a search for a fragment's layers with the learned potential PET-MAD (225 atoms): 10,186 s on 16 vCPUs (AMD EPYC).", "anneals by molecular dynamics, and relaxations with a learned potential, and not DFT (141 atoms): 88 s on one shared H100.", "relaxations with a learned potential, and not DFT, 2 runs (141 to 145 atoms): 2 to 3 s each on one shared H100.", "rev-vdW-DF2 relaxation of a slab in our DFT code, 8 runs (141 to 145 atoms): 270 to 984 s each on 16 vCPUs (AMD EPYC, Intel Xeon).", "rev-vdW-DF2 single point on a slab in our DFT code, with a search for lower electronic states, 4 runs (141 to 145 atoms): 96 to 854 s each on 16 vCPUs (AMD EPYC, Intel Xeon).", "a search for a fragment's poses with the learned potential PET-MAD (103 atoms): 235 s on 16 vCPUs (Intel Xeon).", "a search for a fragment's poses among spectators with the learned potential PET-MAD (145 atoms): 516 s on 16 vCPUs (AMD EPYC).", "r²SCAN+rVV10 single point on a slab in our DFT code, with a search for lower electronic states, 2 runs (141 to 145 atoms): 347 to 465 s each on 16 vCPUs (AMD EPYC, Intel Xeon).", "optB88-vdW single point on a slab in our DFT code, with a search for lower electronic states, 2 runs (141 to 145 atoms): 257 to 267 s each on 16 vCPUs (AMD EPYC, Intel Xeon).", "RPBE single point on a slab in our DFT code, with a search for lower electronic states, 2 runs (141 to 145 atoms): 60 to 74 s each on 16 vCPUs (AMD EPYC).", "rev-vdW-DF2 force constants of an adsorbate by finite differences in our DFT code (145 atoms): 909 s on 16 vCPUs (AMD EPYC)."]}